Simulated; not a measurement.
{"formula": "Y3Cu2Ga7", "space_group": "R-3m", "property": "optical response and colour of a metal", "method": {"name": "r²SCAN", "program": "dft", "known_error": "In our tests on 21 metals, its reflectance near 633 nm missed the measured one by 4 percentage points in the median, but by 19 to 28 in copper, TiN and AuAl₂, and in an earlier test by 38 in VN."}, "notes": ["The spectrum is that of independent particles, without local fields or spin–orbit coupling. The free electrons' damping isn't calculated, but taken as 0.1 eV. The transitions between bands are smeared by 0.1 eV, and their lifetimes, which would smooth peaks and dips, are left out.", "A reflectance is a flat surface's at normal incidence, and the colour is that of its mirror reflection in daylight. They and ε are means over polarisations. The film is free-standing and has that mean ε, and the sunlight is AM1.5G. The sphere is far smaller than the wavelength, and a value for a range is a mean over photon energy.", "The lowest plasmon is taken as the first energy at which ε₁ rises through zero with an ε₂ under 2, or under 5 if that zero is sharp. The strongest peak of energy loss can lie far higher. Over 8 eV ε₁ often grazes zero, so the plasmon can be many eV wide, and another zero could have counted. Its energy hasn't been tested against measurement."], "caution": "The crystal's structure or ground state is in some doubt; see the notes after the results.", "structure": {"cell": {"a": 5.416, "c": 25.092}, "sites": [["Y", "3a", 0, 0, 0], ["Y", "6c", 0, 0, 0.1418], ["Cu", "6c", 0, 0, 0.3367], ["Ga", "3b", 0, 0, 0.5], ["Ga", "18h", 0.1619, 0.8381, 0.2541]], "relaxed_in": "r²SCAN", "starting_structure": "a calculated one from the Alexandria database"}, "values": {"unscreened_plasma_energy_of_free_electrons_eV": 4.16, "least_unscreened_plasma_energy_over_polarisations_eV": 3.83, "polarisation_of_plasmon_and_onset": "across c", "lowest_plasmon_eV": 14.31, "interband_onset_eV": null, "reflectance_percent": {"450 nm": 62, "550 nm": 60, "633 nm": 61, "650 nm": 61}, "permittivity_at_633_nm": {"ε1": 2.1, "ε2": 35}, "interband_ε2": {"0.5 eV": 40, "0.75 eV": 27, "1 eV": 22, "1.25 eV": 28, "1.5 eV": 32, "2 eV": 33, "3 eV": 22, "5 eV": 7.9}, "colour_CIELAB": {"L*": 82, "a*": 2, "b*": -2, "C*": 2}, "sunlight_absorbed_by_an_opaque_piece_percent": 40, "daylight_through_a_10_nm_film_percent": 14, "width_of_hyperbolic_range_eV": 0.0, "absorption_of_a_small_sphere_in_water_um2_per_um3": {"400 to 700 nm": 9.3, "700 to 1350 nm": 3.7}, "mean_interband_ε2_from_800_to_2500_nm": 28}, "ground_state": {"method": "r²SCAN", "program": "dft", "energy_above_hull_meV_per_atom": 85, "magnetic_order": "none"}, "notes_on_the_results": {"notes": ["The free electrons' plasma energy is 4.16 eV (4.3 across c and 3.8 along c). The plasmon is given for light polarised across c, where the crystal conducts best. That polarisation's ε₁ first rises through zero at 0.89 eV, but with an ε₂ of 24 that is too damped to count as a plasmon. The lowest zero that is sharp, or has little loss, is the plasmon at 14.31 eV.", "Up to 8 eV, the mean ε₂ of the transitions between bands has a local peak of 38 at 1.8 eV. For light polarised across c, the ε₂ of the transitions between bands is already over 1 at 0.3 eV, the lowest energy that is looked at, so no onset is given. A clear window, in which it stays under 1 just above the plasmon, is looked for only where the plasmon lies under 5 eV.", "At 633 nm, by axis, ε is 4.0 + 33i across c and −1.7 + 39i along c. Depending on the polarisation, it reflects 59% across c and 64% along c, a contrast of 5 points.", "The absorption of a small sphere of it in water has no strong, clear peak between 0.5 and 5 eV, but rises to 62 μm² per μm³ by 5 eV. The sphere's plasmon needs ε₁ near −3.5 and a small ε₂.", "From 1.93 eV to 2.54 eV, ε₁ is negative for one polarisation and positive for another, and that is the widest of several such stretches. But to count as hyperbolic it has to be larger in size than ε₂ in both, and no such range is 0.05 eV wide. Within that stretch it comes nearest at 2.25 eV, where ε is 2.3 + 29i across c and −2.5 + 31i along c.", "The remaining notes are on the crystal's structure and ground state.", "Another structure of this formula, one from Alexandria in space group Cmmm, lies 37 meV per atom below the crystal."]}, "run_times": {"this_property": ["r²SCAN single point with independent-particle optics (12 atoms, 320 k-points, 160 bands, k·p interpolation between the k-points): 2.6 min on 4 vCPUs (Intel Xeon)."]}}